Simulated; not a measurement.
{"formula": "HfV2Al4", "space_group": "I4/mmm", "property": "plasma frequency and Fermi velocity", "method": {"name": "r²SCAN", "program": "The DFT code and BoltzTraP2 26.3.1", "known_error": "In our tests on 28 metals, its plasma frequencies missed the measured ones by 13% in the median and were mostly too high, most of all in the magnets Fe and FeSn, at 1.7 and 2.6 times the measured."}, "notes": ["BoltzTraP2 interpolated the bands from 612 irreducible k-points. The sums over the Fermi surface are at 300 K, without spin–orbit coupling. The plasma frequency is Drude's, unscreened. All electrons are taken to have one mean free path λ, which isn't calculated. Correlations that make electrons heavier are left out.", "These are the figures of the magnetic order that is given, and can change much with that order."], "caution": "The crystal's structure or ground state is in some doubt; see the notes after the results.", "values": {"plasma_frequency_eV": 1.95, "rms_fermi_velocity_1e5_m_per_s": 3.16, "resistivity_times_mean_free_path_1e-16_ohm_m2": 43.7, "lowest_plasma_frequency_eV": 1.42, "highest_plasma_frequency_eV": 2.16, "resistivity_times_mean_free_path_along_best_axis_1e-16_ohm_m2": 34.9, "resistivity_times_mean_free_path_along_worst_axis_1e-16_ohm_m2": 88.4}, "structure": {"cell": {"a": 6.549, "c": 5.156}, "sites": [["Hf", "2a", 0, 0, 0], ["V", "4d", 0, 0.5, 0.25], ["Al", "8h", 0.3033, 0.3033, 0]], "relaxed_in": "r²SCAN", "starting_structure": "a calculated one, made by putting other elements into a structure from the Materials Project or the Crystallography Open Database and relaxing it with the learned potential PET-OMat"}, "ground_state": {"method": "r²SCAN", "program": "dft", "energy_above_hull_meV_per_atom": 0, "magnetic_order": "antiferromagnetic"}, "notes_on_the_results": {"notes": ["The plasma frequency is 2.16 eV in the ab plane and 1.42 along c, with a root mean square of 1.95. On their own k-mesh, these sums have 0.23 states per eV and atom at the Fermi level.", "The resistivity times λ is 34.9 × 10⁻¹⁶ Ω m² in the ab plane and 88.4 along c, with a harmonic mean of 43.7.", "The remaining notes are on the crystal's structure and ground state.", "Only some starts reach its moments, and DFT often gives such a metal moments that the real one lacks, so this one's may not be real."]}, "run_times": {"this_property": ["r²SCAN single point with band energies, 7 runs (14 atoms, 384 k-points, spin-polarised): from 16 s (bands at 42 k-points) to 49 s (bands at 612 k-points) on 16 vCPUs (AMD EPYC), summing to 3.4 min.", "BoltzTraP2, band interpolation and Boltzmann transport, 4 runs (14 atoms, 14 bands): from 4 s (100 irreducible k-points) to 7 s (612 irreducible k-points) on 4 vCPUs (AMD EPYC), summing to 20 s.", "Together these used 56 vCPU-minutes."]}}